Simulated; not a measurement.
{"material": "monolayer WSSe (S side down) on Nb(110)", "family": "contacts to monolayer semiconductors", "design": {"channel": "S-down-WSSe", "contact": "Nb", "face": null}, "system": "monolayer WSSe (S side down) on Nb(110)", "channel": "WSSe (S side down)", "contact": "Nb", "contact_structure": "bcc", "contact_face": "(110)", "method": "One unstrained sheet on a slab of the contact, relaxed in r²SCAN+rVV10 by our DFT code, with 0.1 eV of Gaussian smearing, from a structure that the learned potential PET-MAD had chosen and relaxed. The free sheet's HSE06 band edges, with spin–orbit shifts from r²SCAN in VASP, are placed by the electrostatic potential at the sheet's innermost atoms. The values are the cells' weighted mean.", "check_against_measurements": {"summary": "Against published spectra of 18 monolayers on clean conductors (such as those of Bruix et al.), hole barriers were 0.20 eV off (root mean square, and 0.64 at worst), and the change from one channel to another 0.13 eV off, while three monolayer transistors' electron barriers (Xing et al. and Liu et al.) were 0.16 to 0.63 eV under the calculated ones. The change from one contact to another is much less sure: in those spectra it was 0.23 eV off, no better than predicting no change (0.20), and in devices, mostly of thicker flakes that were calculated as one sheet, it was 0.34 eV off against 0.42, a gain that rests on one laboratory's series, with only 5 of 14 large calculated changes measured at half their size or more. One more measured contact gave no result, as its relaxation didn't settle. A later comparison, with one spectrum each of MoSSe, WSSe, PtTe₂, phosphorene, arsenene and PbI₂ (such as that of Sakano et al.), was worse: their hole barriers were 0.38 eV off (0.73 for phosphorene), and a change of channel 0.41 eV, against 0.73 for predicting none. Beyond those, only the dichalcogenides of Mo and W, PtSe₂, InSe and GaSe were compared. The other properties, the metallic compounds and most of the other contacts weren't.", "properties": {"electron barrier": {"bar": "missed, with an error of 0.23 eV in a change of contact in spectra, against 0.20 for predicting no change, though it met the bar in devices and, over all the spectra, for a change of channel", "least_change_taken_as_resolved": "0.45 eV"}, "hole barrier": {"bar": "missed, with an error of 0.23 eV in a change of contact in spectra, against 0.20 for predicting no change, though it met the bar in devices and, over all the spectra, for a change of channel", "least_change_taken_as_resolved": "0.45 eV"}}, "failed": {"a barrier's change between two contacts, against spectra": "an error in a change of 0.23 eV, against a bar of 0.40 and 0.20 for predicting no change, though it beat that against devices"}}, "limits": "This is an ideal, clean and static contact to an undoped sheet, unlike a metal that is evaporated straight onto one. The free sheet's edges are moved rigidly, which leaves out the contact's screening of the gap and the mixing of their states. Barriers read from transistors can be far lower. Only pure Fe, Co and Ni have spin, and no charge density wave is looked for, though a contact's free top layer can relax into one. The sheet can shift one thin slab's work function by up to about 0.3 eV.", "notes": ["its edges are moved with the potential at its middle, so once carriers enter a band that lies on one side, the barriers can be off by about 0.3 eV"], "caution": "Some of these results are doubtful; see the notes after them.", "definitions": "The electron barrier is the sheet's conduction edge less the Fermi level, and the hole barrier the Fermi level less its valence edge. The spacing is between the two facing planes of atoms. The work of separation parts the two without letting either relax.", "free_sheet": {"structure": "Janus 2H", "lattice_A": [3.233, 3.233], "ionisation_energy_eV": 5.964, "electron_affinity_eV": 4.034}, "values": {"electron_barrier_eV": 0.605, "hole_barrier_eV": 1.325, "work_function_of_slab_underside_eV": 4.728, "vacuum_level_change_on_adding_sheet_eV": -0.83, "rigid_work_of_separation_J_per_m2": 1.685, "spacing_between_outer_planes_A": 2.253}, "cells": [{"contact_thickness": "4 planes", "contact_strains": [0.0015, -0.0188], "area_A2": 45.26, "weight": 0.5, "values": {"electron_barrier_eV": 0.609, "hole_barrier_eV": 1.321, "work_function_of_slab_underside_eV": 4.727, "vacuum_level_change_on_adding_sheet_eV": -0.828, "rigid_work_of_separation_J_per_m2": 1.689, "spacing_between_outer_planes_A": 2.252}, "largest_force_eV_per_A": 0.035, "structure_from_learned_potential": {"cell_A": [[0.0, 5.6, 0.0], [-8.082, -2.8, 0.0], [0.0, 0.0, 26.609]], "symbols": ["W", "S", "Se", "W", "S", "Se", "W", "S", "Se", "W", "S", "Se", "W", "S", "Se", "Nb", "Nb", "Nb", "Nb", "Nb", "Nb", "Nb", "Nb", "Nb", "Nb", "Nb", "Nb", "Nb", "Nb", "Nb", "Nb", "Nb", "Nb", "Nb", "Nb", "Nb", "Nb", "Nb", "Nb"], "positions_A": [[-7.346, -0.608, 17.866], [-7.313, 1.261, 16.239], [-7.358, 1.23, 19.577], [-4.096, -0.63, 17.941], [-4.145, 1.17, 16.338], [-4.094, 1.247, 19.609], [-5.728, 2.146, 17.911], [-5.692, 4.025, 16.401], [-5.753, 4.032, 19.592], [-0.867, -0.64, 17.859], [-0.86, 1.248, 16.211], [-0.874, 1.231, 19.53], [-2.507, 2.157, 17.863], [-2.521, 4.052, 16.347], [-2.457, 4.014, 19.578], [-5.372, 0.96, 14.062], [-2.686, 1.872, 14.229], [0.025, 2.769, 14.044], [-5.421, -1.845, 13.952], [-2.677, -0.958, 13.934], [0.0, -0.038, 14.091], [-6.735, 1.867, 11.684], [-4.041, 2.8, 11.684], [-1.347, 3.733, 11.684], [-6.735, -0.933, 11.684], [-4.041, 0.0, 11.684], [-1.347, 0.933, 11.684], [0.0, 0.0, 9.273], [-5.388, -1.867, 9.273], [-2.694, -0.933, 9.273], [0.0, 2.8, 9.273], [-5.388, 0.933, 9.273], [-2.694, 1.867, 9.273], [-1.347, 0.933, 7.0], [-6.735, -0.933, 7.0], [-4.041, 0.0, 7.0], [-1.347, 3.733, 7.0], [-6.735, 1.867, 7.0], [-4.041, 2.8, 7.0]]}, "structure_after_dft": {"cell_A": [[0.0, 5.6, 0.0], [-8.082, -2.8, 0.0], [0.0, 0.0, 26.609]], "symbols": ["W", "S", "Se", "W", "S", "Se", "W", "S", "Se", "W", "S", "Se", "W", "S", "Se", "Nb", "Nb", "Nb", "Nb", "Nb", "Nb", "Nb", "Nb", "Nb", "Nb", "Nb", "Nb", "Nb", "Nb", "Nb", "Nb", "Nb", "Nb", "Nb", "Nb", "Nb", "Nb", "Nb", "Nb"], "positions_A": [[-7.401, -0.593, 17.874], [-7.371, 1.259, 16.207], [-7.422, 1.243, 19.594], [-4.156, -0.604, 17.946], [-4.206, 1.208, 16.316], [-4.152, 1.281, 19.601], [-5.809, 2.157, 17.91], [-5.753, 4.041, 16.396], [-5.815, 4.044, 19.601], [-0.926, -0.634, 17.87], [-0.896, 1.258, 16.168], [-0.942, 1.251, 19.533], [-2.559, 2.193, 17.848], [-2.59, 4.093, 16.339], [-2.524, 4.034, 19.583], [-5.367, 0.966, 14.032], [-2.686, 1.897, 14.208], [0.036, 2.785, 14.022], [-5.417, -1.837, 13.946], [-2.654, -0.954, 13.92], [0.006, -0.017, 14.069], [-6.735, 1.867, 11.671], [-4.041, 2.8, 11.671], [-1.347, 3.733, 11.671], [-6.735, -0.933, 11.671], [-4.041, 0.0, 11.671], [-1.347, 0.933, 11.671], [0.0, 0.0, 9.317], [-5.388, -1.867, 9.317], [-2.694, -0.933, 9.317], [0.0, 2.8, 9.317], [-5.388, 0.933, 9.317], [-2.694, 1.867, 9.317], [-1.347, 0.933, 7.034], [-6.735, -0.933, 7.034], [-4.041, 0.0, 7.034], [-1.347, 3.733, 7.034], [-6.735, 1.867, 7.034], [-4.041, 2.8, 7.034]]}}, {"contact_thickness": "5 planes", "contact_strains": [0.0015, -0.0188], "area_A2": 45.26, "weight": 0.5, "values": {"electron_barrier_eV": 0.602, "hole_barrier_eV": 1.328, "work_function_of_slab_underside_eV": 4.728, "vacuum_level_change_on_adding_sheet_eV": -0.831, "rigid_work_of_separation_J_per_m2": 1.681, "spacing_between_outer_planes_A": 2.253}, "largest_force_eV_per_A": 0.037, "structure_from_learned_potential": {"cell_A": [[0.0, 5.6, 0.0], [-8.082, -2.8, 0.0], [0.0, 0.0, 28.988]], "symbols": ["W", "S", "Se", "W", "S", "Se", "W", "S", "Se", "W", "S", "Se", "W", "S", "Se", "Nb", "Nb", "Nb", "Nb", "Nb", "Nb", "Nb", "Nb", "Nb", "Nb", "Nb", "Nb", "Nb", "Nb", "Nb", "Nb", "Nb", "Nb", "Nb", "Nb", "Nb", "Nb", "Nb", "Nb", "Nb", "Nb", "Nb", "Nb", "Nb", "Nb"], "positions_A": [[-7.345, -0.612, 20.246], [-7.313, 1.257, 18.622], [-7.358, 1.227, 21.956], [-4.096, -0.634, 20.32], [-4.144, 1.168, 18.719], [-4.093, 1.243, 21.988], [-5.727, 2.144, 20.291], [-5.692, 4.023, 18.78], [-5.751, 4.029, 21.973], [-0.867, -0.644, 20.239], [-0.859, 1.244, 18.593], [-0.874, 1.228, 21.911], [-2.505, 2.154, 20.243], [-2.52, 4.049, 18.727], [-2.457, 4.011, 21.959], [-5.373, 0.96, 16.44], [-2.687, 1.873, 16.61], [0.023, 2.769, 16.421], [-5.422, -1.846, 16.328], [-2.677, -0.956, 16.31], [0.0, -0.037, 16.468], [-6.735, 1.867, 14.077], [-4.041, 2.8, 14.077], [-1.347, 3.733, 14.077], [-6.735, -0.933, 14.077], [-4.041, 0.0, 14.077], [-1.347, 0.933, 14.077], [0.0, 0.0, 11.669], [-5.388, -1.867, 11.669], [-2.694, -0.933, 11.669], [0.0, 2.8, 11.669], [-5.388, 0.933, 11.669], [-2.694, 1.867, 11.669], [-1.347, 0.933, 9.265], [-6.735, -0.933, 9.265], [-4.041, 0.0, 9.265], [-1.347, 3.733, 9.265], [-6.735, 1.867, 9.265], [-4.041, 2.8, 9.265], [-2.694, 1.867, 7.0], [0.0, 2.8, 7.0], [-5.388, 0.933, 7.0], [-2.694, -0.933, 7.0], [0.0, 0.0, 7.0], [-5.388, -1.867, 7.0]]}, "structure_after_dft": {"cell_A": [[0.0, 5.6, 0.0], [-8.082, -2.8, 0.0], [0.0, 0.0, 28.988]], "symbols": ["W", "S", "Se", "W", "S", "Se", "W", "S", "Se", "W", "S", "Se", "W", "S", "Se", "Nb", "Nb", "Nb", "Nb", "Nb", "Nb", "Nb", "Nb", "Nb", "Nb", "Nb", "Nb", "Nb", "Nb", "Nb", "Nb", "Nb", "Nb", "Nb", "Nb", "Nb", "Nb", "Nb", "Nb", "Nb", "Nb", "Nb", "Nb", "Nb", "Nb"], "positions_A": [[-7.382, -0.595, 20.24], [-7.359, 1.265, 18.578], [-7.406, 1.249, 21.953], [-4.145, -0.6, 20.31], [-4.198, 1.211, 18.674], [-4.138, 1.282, 21.97], [-5.786, 2.168, 20.276], [-5.737, 4.047, 18.759], [-5.797, 4.05, 21.973], [-0.914, -0.624, 20.235], [-0.882, 1.265, 18.534], [-0.928, 1.257, 21.899], [-2.551, 2.187, 20.21], [-2.574, 4.092, 18.711], [-2.509, 4.035, 21.945], [-5.357, 0.955, 16.384], [-2.686, 1.897, 16.576], [0.038, 2.782, 16.39], [-5.422, -1.842, 16.306], [-2.657, -0.956, 16.294], [-0.0, -0.018, 16.438], [-6.735, 1.867, 14.049], [-4.041, 2.8, 14.049], [-1.347, 3.733, 14.049], [-6.735, -0.933, 14.049], [-4.041, 0.0, 14.049], [-1.347, 0.933, 14.049], [0.0, 0.0, 11.693], [-5.388, -1.867, 11.693], [-2.694, -0.933, 11.693], [0.0, 2.8, 11.693], [-5.388, 0.933, 11.693], [-2.694, 1.867, 11.693], [-1.347, 0.933, 9.331], [-6.735, -0.933, 9.331], [-4.041, 0.0, 9.331], [-1.347, 3.733, 9.331], [-6.735, 1.867, 9.331], [-4.041, 2.8, 9.331], [-2.694, 1.867, 7.054], [0.0, 2.8, 7.054], [-5.388, 0.933, 7.054], [-2.694, -0.933, 7.054], [0.0, 0.0, 7.054], [-5.388, -1.867, 7.054]]}}], "notes_on_the_results": {"notes": ["the sheet is polar, so its ionisation energy and affinity are those of the side that faces the contact; on the free sheet's far side the vacuum level differs from that side's by −0.71 eV, in r²SCAN", "the sheet is chemically bound, by over 1 J/m², so mixed states may lie in its gap, and the barriers only say where the free sheet's edges would lie"]}, "run_times": ["starting structure from the learned potential PET-MAD, 2 runs (39 to 45 atoms): 34 to 36 s each on 16 vCPUs (AMD EPYC).", "r²SCAN+rVV10 relaxation in our DFT code, 2 runs (39 to 45 atoms): 102 to 128 s each on 16 vCPUs (AMD EPYC, Intel Xeon).", "r²SCAN+rVV10 single point in our DFT code, 2 runs (39 to 45 atoms): 110 to 157 s each on 16 vCPUs (AMD EPYC).", "r²SCAN+rVV10 single points on the whole and its two parts in our DFT code, 2 runs (39 to 45 atoms): 114 to 165 s each on 16 vCPUs (Intel Xeon)."]}